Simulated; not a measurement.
{"formula": "RbLi2Au2Sb2", "space_group": "R-3m", "property": "Bader charges", "method": {"name": "r²SCAN+rVV10, with Bader's analysis of the density", "program": "our DFT code", "known_error": "In our tests on over 100 crystals, our DFT code's and VASP's mean charges of an element differed by 0.01 e in the median, and by about 0.3 e at most, in perchlorates, where our DFT code's match a calculation with all the electrons."}, "notes": ["A Bader charge is not an oxidation state: in a salt it's usually smaller, and in an alloy it also counts how the atoms share the space.", "Our own script averages the atoms' charges, and gives any maximum of the density on a bond between two like atoms of a non-metal or metalloid to those atoms.", "Electrons between the atoms, as in an electride, count as an atom's unless the density has a maximum there.", "The values leave out spin–orbit coupling."], "values": {"mean_charges_e": {"Rb": 0.76, "Li": 0.87, "Au": -0.87, "Sb": -0.38}, "mean_basin_volumes_Å3": {"Rb": 29.9, "Li": 3.7, "Au": 30.6, "Sb": 36.9}}, "structure": {"cell": {"a": 4.568, "c": 28.597}, "sites": [["Rb", "3a", 0, 0, 0], ["Li", "6c", 0, 0, 0.1418], ["Au", "6c", 0, 0, 0.4456], ["Sb", "6c", 0, 0, 0.2423]], "relaxed_in": "r²SCAN+rVV10", "starting_structure": "a calculated one from the Alexandria database"}, "ground_state": {"method": "r²SCAN+rVV10", "program": "our DFT code", "energy_above_hull_meV_per_atom": 0, "magnetic_order": "none"}, "run_times": {"this_property": ["Our DFT code, r²SCAN+rVV10 single point with Bader charges (7 atoms, 578 k-points): 27 s on 4 vCPUs (Intel Xeon)."]}}